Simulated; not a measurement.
{"series": "A free film of tetragonal (P4₂/nmc) ZrO2 with (101) faces, 6 layers of cations thick, at its crystal's own lattice, with 2 × (H2O taken up) on each face of the cell, doped with 1 × (a dopant's neutral group) in the cell", "what_changes": "the dopant", "about": "These values are gathered from the members' own records, and the series may have further members that aren't given here. A pair of members is compared in the methods that have both. The methods disagree on it if two put it in opposite orders, each by more than any stated margin, and it's otherwise too close to tell if one is within that margin. Signs are counted likewise. A percentage is null where the mean size is within the margin. Agreement between methods doesn't show that they're right.", "quantities": [{"quantity": "the segregation energy from the middle to the top layer, in eV for each atom of the first-named dopant", "methods_and_checks": ["Single points, in VASP unless another code is named, on r²SCAN+rVV10 structures that the learned potential PET-MAD searched, at 0 K with static nuclei. One-shot HSE06 is HSE06's energy and levels on r²SCAN+rVV10's orbitals, without self-consistency. Each member is in the lowest form that was found to keep its phase and its dopants' depth, and their sites in those needn't be alike. r²SCAN+rVV10's segregation energies, against 4 estimated from annealed surfaces (Y in ZrO2 and Al2O3, Ca in MgO and Mg in Al2O3): 143% off on average (our mark is 50%), and 3 are too large in size; 4 of 4 have the right sign. This missed our marks. Their trends across dopants, and the solution energies, are unchecked. A search with twice the effort, from another seed, found a lower form, by over 0.05 eV a cell, in 3 of 35 of the dopants' depths that keep their phase. The largest gain was 1.05 eV a cell, or 70% of their mean solution energy."], "members": [{"member": "2 N for O and 1 O vacancy", "note": "Its record lists doubts.", "r²SCAN+rVV10": -1.727, "r²SCAN": -1.663, "PBEsol": -1.544, "LDA": -1.736, "one-shot HSE06": -1.59}, {"member": "1 Sr for Zr and 1 O vacancy", "note": "Its record lists doubts. With the dopants in the middle, the bonds of a face's layer change by 0.34 Å, though the film passes our mark, so the values that count from it include that rearrangement.", "r²SCAN+rVV10": -1.995, "r²SCAN": -1.858, "PBEsol": -1.749, "LDA": -1.939, "one-shot HSE06": -1.746}, {"member": "1 Al for Zr and 1 interstitial H", "note": "Its record lists doubts.", "r²SCAN+rVV10": -1.566, "r²SCAN": -1.427, "PBEsol": -1.681, "LDA": -2.082, "one-shot HSE06": -1.485}, {"member": "1 La for Zr and 1 interstitial H", "note": "Its record lists doubts.", "r²SCAN+rVV10": -1.773, "r²SCAN": -1.596, "PBEsol": -1.769, "LDA": -2.22, "one-shot HSE06": -1.674}, {"member": "2 Al for Zr and 1 O vacancy", "note": "Its record lists doubts.", "r²SCAN+rVV10": -0.996, "r²SCAN": -0.942, "PBEsol": -0.921, "LDA": -1.066, "one-shot HSE06": -0.944}, {"member": "2 Gd for Zr and 1 O vacancy", "note": "Its record lists doubts.", "r²SCAN+rVV10": -0.645, "r²SCAN": -0.608, "PBEsol": -0.539, "LDA": -0.578, "one-shot HSE06": -0.569}, {"member": "2 La for Zr and 1 O vacancy", "note": "Its record lists doubts.", "r²SCAN+rVV10": -0.749, "r²SCAN": -0.663, "PBEsol": -0.7, "LDA": -0.886, "one-shot HSE06": -0.683}, {"member": "2 Y for Zr and 1 O vacancy", "note": "Its record lists doubts.", "r²SCAN+rVV10": -0.66, "r²SCAN": -0.615, "PBEsol": -0.555, "LDA": -0.601, "one-shot HSE06": -0.575}, {"member": "1 Ge for Zr", "r²SCAN+rVV10": -0.481, "r²SCAN": -0.466, "PBEsol": -0.516, "LDA": -0.589, "one-shot HSE06": -0.458}, {"member": "1 Si for Zr", "r²SCAN+rVV10": -0.677, "r²SCAN": -0.637, "PBEsol": -0.753, "LDA": -0.941, "one-shot HSE06": -0.744}, {"member": "1 Ti for Zr", "r²SCAN+rVV10": -0.458, "r²SCAN": -0.449, "PBEsol": -0.5, "LDA": -0.555, "one-shot HSE06": -0.507}], "agreement": {"margin": 0.03, "all methods": {"on_each_member's_sign": {"agree": 11, "disagree": 0}, "on_each_pair's_order": {"agree": 43, "disagree": 6, "too_close_to_tell": 6}}, "r²SCAN against r²SCAN+rVV10": {"on_each_member's_sign": {"agree": 11, "disagree": 0}, "on_each_pair's_order": {"agree": 49, "disagree": 1, "too_close_to_tell": 5}, "mean_difference": 0.073, "mean_absolute_difference_as_percent_of_the_mean_size": 6.8, "mean_absolute_difference_in_changes_between_members_as_percent_of_their_mean_size": 9.6}, "PBEsol against r²SCAN+rVV10": {"on_each_member's_sign": {"agree": 11, "disagree": 0}, "on_each_pair's_order": {"agree": 48, "disagree": 2, "too_close_to_tell": 5}, "mean_difference": 0.0455, "mean_absolute_difference_as_percent_of_the_mean_size": 8.8, "mean_absolute_difference_in_changes_between_members_as_percent_of_their_mean_size": 19.9}, "LDA against r²SCAN+rVV10": {"on_each_member's_sign": {"agree": 11, "disagree": 0}, "on_each_pair's_order": {"agree": 45, "disagree": 4, "too_close_to_tell": 6}, "mean_difference": -0.133, "mean_absolute_difference_as_percent_of_the_mean_size": 15.6, "mean_absolute_difference_in_changes_between_members_as_percent_of_their_mean_size": 34.0}, "one-shot HSE06 against r²SCAN+rVV10": {"on_each_member's_sign": {"agree": 11, "disagree": 0}, "on_each_pair's_order": {"agree": 51, "disagree": 1, "too_close_to_tell": 3}, "mean_difference": 0.0684, "mean_absolute_difference_as_percent_of_the_mean_size": 8.4, "mean_absolute_difference_in_changes_between_members_as_percent_of_their_mean_size": 14.4}}}, {"quantity": "the segregation energy from the middle to the second layer, in eV for each atom of the first-named dopant", "methods_and_checks": ["Single points, in VASP unless another code is named, on r²SCAN+rVV10 structures that the learned potential PET-MAD searched, at 0 K with static nuclei. One-shot HSE06 is HSE06's energy and levels on r²SCAN+rVV10's orbitals, without self-consistency. Each member is in the lowest form that was found to keep its phase and its dopants' depth, and their sites in those needn't be alike. r²SCAN+rVV10's segregation energies, against 4 estimated from annealed surfaces (Y in ZrO2 and Al2O3, Ca in MgO and Mg in Al2O3): 143% off on average (our mark is 50%), and 3 are too large in size; 4 of 4 have the right sign. This missed our marks. Their trends across dopants, and the solution energies, are unchecked. A search with twice the effort, from another seed, found a lower form, by over 0.05 eV a cell, in 3 of 35 of the dopants' depths that keep their phase. The largest gain was 1.05 eV a cell, or 70% of their mean solution energy."], "members": [{"member": "2 N for O and 1 O vacancy", "note": "Its record lists doubts.", "r²SCAN+rVV10": -0.371, "r²SCAN": -0.312, "PBEsol": -0.43, "LDA": -0.616, "one-shot HSE06": -0.356}, {"member": "1 Sr for Zr and 1 O vacancy", "note": "Its record lists doubts. With the dopants in the middle, the bonds of a face's layer change by 0.34 Å, though the film passes our mark, so the values that count from it include that rearrangement.", "r²SCAN+rVV10": -0.926, "r²SCAN": -0.813, "PBEsol": -0.952, "LDA": -1.225, "one-shot HSE06": -0.797}, {"member": "1 Al for Zr and 1 interstitial H", "note": "Its record lists doubts.", "r²SCAN+rVV10": -0.61, "r²SCAN": -0.552, "PBEsol": -0.627, "LDA": -0.773, "one-shot HSE06": -0.581}, {"member": "1 La for Zr and 1 interstitial H", "note": "Its record lists doubts.", "r²SCAN+rVV10": -0.459, "r²SCAN": -0.417, "PBEsol": -0.6, "LDA": -0.782, "one-shot HSE06": -0.496}, {"member": "2 Al for Zr and 1 O vacancy", "note": "Its record lists doubts.", "r²SCAN+rVV10": -0.404, "r²SCAN": -0.366, "PBEsol": -0.369, "LDA": -0.472, "one-shot HSE06": -0.346}, {"member": "2 Gd for Zr and 1 O vacancy", "note": "Its record lists doubts.", "r²SCAN+rVV10": -0.274, "r²SCAN": -0.257, "PBEsol": -0.292, "LDA": -0.313, "one-shot HSE06": -0.266}, {"member": "2 La for Zr and 1 O vacancy", "note": "Its record lists doubts.", "r²SCAN+rVV10": -0.301, "r²SCAN": -0.227, "PBEsol": -0.325, "LDA": -0.471, "one-shot HSE06": -0.222}, {"member": "2 Y for Zr and 1 O vacancy", "note": "Its record lists doubts.", "r²SCAN+rVV10": -0.269, "r²SCAN": -0.252, "PBEsol": -0.287, "LDA": -0.307, "one-shot HSE06": -0.263}, {"member": "1 Ge for Zr", "r²SCAN+rVV10": -0.307, "r²SCAN": -0.268, "PBEsol": -0.48, "LDA": -0.693, "one-shot HSE06": -0.38}, {"member": "1 Si for Zr", "r²SCAN+rVV10": -0.453, "r²SCAN": -0.421, "PBEsol": -0.6, "LDA": -0.799, "one-shot HSE06": -0.527}, {"member": "1 Ti for Zr", "r²SCAN+rVV10": -0.128, "r²SCAN": -0.076, "PBEsol": -0.351, "LDA": -0.577, "one-shot HSE06": -0.158}], "agreement": {"margin": 0.03, "all methods": {"on_each_member's_sign": {"agree": 11, "disagree": 0}, "on_each_pair's_order": {"agree": 38, "disagree": 9, "too_close_to_tell": 8}}, "r²SCAN against r²SCAN+rVV10": {"on_each_member's_sign": {"agree": 11, "disagree": 0}, "on_each_pair's_order": {"agree": 48, "disagree": 0, "too_close_to_tell": 7}, "mean_difference": 0.0492, "mean_absolute_difference_as_percent_of_the_mean_size": 12.0, "mean_absolute_difference_in_changes_between_members_as_percent_of_their_mean_size": 13.3}, "PBEsol against r²SCAN+rVV10": {"on_each_member's_sign": {"agree": 11, "disagree": 0}, "on_each_pair's_order": {"agree": 42, "disagree": 5, "too_close_to_tell": 8}, "mean_difference": -0.0737, "mean_absolute_difference_as_percent_of_the_mean_size": 19.6, "mean_absolute_difference_in_changes_between_members_as_percent_of_their_mean_size": 40.9}, "LDA against r²SCAN+rVV10": {"on_each_member's_sign": {"agree": 11, "disagree": 0}, "on_each_pair's_order": {"agree": 41, "disagree": 7, "too_close_to_tell": 7}, "mean_difference": -0.23, "mean_absolute_difference_as_percent_of_the_mean_size": 56.1, "mean_absolute_difference_in_changes_between_members_as_percent_of_their_mean_size": 74.9}, "one-shot HSE06 against r²SCAN+rVV10": {"on_each_member's_sign": {"agree": 11, "disagree": 0}, "on_each_pair's_order": {"agree": 47, "disagree": 2, "too_close_to_tell": 6}, "mean_difference": 0.01, "mean_absolute_difference_as_percent_of_the_mean_size": 12.0, "mean_absolute_difference_in_changes_between_members_as_percent_of_their_mean_size": 32.3}}}, {"quantity": "the segregation energy from the second to the top layer, in eV for each atom of the first-named dopant", "methods_and_checks": ["Single points, in VASP unless another code is named, on r²SCAN+rVV10 structures that the learned potential PET-MAD searched, at 0 K with static nuclei. One-shot HSE06 is HSE06's energy and levels on r²SCAN+rVV10's orbitals, without self-consistency. Each member is in the lowest form that was found to keep its phase and its dopants' depth, and their sites in those needn't be alike. r²SCAN+rVV10's segregation energies, against 4 estimated from annealed surfaces (Y in ZrO2 and Al2O3, Ca in MgO and Mg in Al2O3): 143% off on average (our mark is 50%), and 3 are too large in size; 4 of 4 have the right sign. This missed our marks. Their trends across dopants, and the solution energies, are unchecked. A search with twice the effort, from another seed, found a lower form, by over 0.05 eV a cell, in 3 of 35 of the dopants' depths that keep their phase. The largest gain was 1.05 eV a cell, or 70% of their mean solution energy."], "members": [{"member": "2 N for O and 1 O vacancy", "note": "Its record lists doubts.", "r²SCAN+rVV10": -1.356, "r²SCAN": -1.351, "PBEsol": -1.114, "LDA": -1.12, "one-shot HSE06": -1.235}, {"member": "1 Sr for Zr and 1 O vacancy", "note": "Its record lists doubts. With the dopants in the middle, the bonds of a face's layer change by 0.34 Å, though the film passes our mark, so the values that count from it include that rearrangement.", "r²SCAN+rVV10": -1.069, "r²SCAN": -1.045, "PBEsol": -0.797, "LDA": -0.714, "one-shot HSE06": -0.949}, {"member": "1 Al for Zr and 1 interstitial H", "note": "Its record lists doubts.", "r²SCAN+rVV10": -0.956, "r²SCAN": -0.875, "PBEsol": -1.054, "LDA": -1.309, "one-shot HSE06": -0.904}, {"member": "1 La for Zr and 1 interstitial H", "note": "Its record lists doubts.", "r²SCAN+rVV10": -1.314, "r²SCAN": -1.179, "PBEsol": -1.169, "LDA": -1.438, "one-shot HSE06": -1.177}, {"member": "2 Al for Zr and 1 O vacancy", "note": "Its record lists doubts.", "r²SCAN+rVV10": -0.592, "r²SCAN": -0.576, "PBEsol": -0.551, "LDA": -0.594, "one-shot HSE06": -0.598}, {"member": "2 Gd for Zr and 1 O vacancy", "note": "Its record lists doubts.", "r²SCAN+rVV10": -0.371, "r²SCAN": -0.351, "PBEsol": -0.247, "LDA": -0.265, "one-shot HSE06": -0.304}, {"member": "2 La for Zr and 1 O vacancy", "note": "Its record lists doubts.", "r²SCAN+rVV10": -0.448, "r²SCAN": -0.436, "PBEsol": -0.375, "LDA": -0.415, "one-shot HSE06": -0.461}, {"member": "2 Y for Zr and 1 O vacancy", "note": "Its record lists doubts.", "r²SCAN+rVV10": -0.391, "r²SCAN": -0.363, "PBEsol": -0.268, "LDA": -0.294, "one-shot HSE06": -0.311}, {"member": "1 Ge for Zr", "r²SCAN+rVV10": -0.174, "r²SCAN": -0.199, "PBEsol": -0.036, "LDA": 0.104, "one-shot HSE06": -0.078}, {"member": "1 Si for Zr", "r²SCAN+rVV10": -0.223, "r²SCAN": -0.216, "PBEsol": -0.153, "LDA": -0.142, "one-shot HSE06": -0.217}, {"member": "1 Ti for Zr", "r²SCAN+rVV10": -0.33, "r²SCAN": -0.373, "PBEsol": -0.15, "LDA": 0.022, "one-shot HSE06": -0.349}], "agreement": {"margin": 0.03, "all methods": {"on_each_member's_sign": {"agree": 9, "disagree": 1, "too_close_to_tell": 1}, "on_each_pair's_order": {"agree": 47, "disagree": 6, "too_close_to_tell": 2}}, "r²SCAN against r²SCAN+rVV10": {"on_each_member's_sign": {"agree": 11, "disagree": 0}, "on_each_pair's_order": {"agree": 51, "disagree": 0, "too_close_to_tell": 4}, "mean_difference": 0.0236, "mean_absolute_difference_as_percent_of_the_mean_size": 5.5, "mean_absolute_difference_in_changes_between_members_as_percent_of_their_mean_size": 10.3}, "PBEsol against r²SCAN+rVV10": {"on_each_member's_sign": {"agree": 11, "disagree": 0}, "on_each_pair's_order": {"agree": 51, "disagree": 2, "too_close_to_tell": 2}, "mean_difference": 0.119, "mean_absolute_difference_as_percent_of_the_mean_size": 20.8, "mean_absolute_difference_in_changes_between_members_as_percent_of_their_mean_size": 22.7}, "LDA against r²SCAN+rVV10": {"on_each_member's_sign": {"agree": 9, "disagree": 1, "too_close_to_tell": 1}, "on_each_pair's_order": {"agree": 50, "disagree": 4, "too_close_to_tell": 1}, "mean_difference": 0.0963, "mean_absolute_difference_as_percent_of_the_mean_size": 27.9, "mean_absolute_difference_in_changes_between_members_as_percent_of_their_mean_size": 48.4}, "one-shot HSE06 against r²SCAN+rVV10": {"on_each_member's_sign": {"agree": 11, "disagree": 0}, "on_each_pair's_order": {"agree": 52, "disagree": 2, "too_close_to_tell": 1}, "mean_difference": 0.0583, "mean_absolute_difference_as_percent_of_the_mean_size": 9.9, "mean_absolute_difference_in_changes_between_members_as_percent_of_their_mean_size": 13.7}}}, {"quantity": "the change in the top's vacuum level over the bottom's, with the dopants in the top layer, in eV", "methods_and_checks": ["Single points, in VASP unless another code is named, on r²SCAN+rVV10 structures that the learned potential PET-MAD searched, at 0 K with static nuclei. One-shot HSE06 is HSE06's energy and levels on r²SCAN+rVV10's orbitals, without self-consistency. Each member is in the lowest form that was found to keep its phase and its dopants' depth, and their sites in those needn't be alike. It hasn't been checked against measurements. A search with twice the effort, from another seed, found a lower form, by over 0.05 eV a cell, in 3 of 35 of the dopants' depths that keep their phase. The largest gain was 1.05 eV a cell, or 70% of their mean solution energy. With hydrogen on the faces, the levels depend on which of several nearly tied arrangements is lowest. In 33 of our first 94 watered films with several forms, those within 0.1 eV of each other differed by over 0.5 eV in the vacuum's step, and by up to 1.9 eV, or 30% of an ionisation energy. A doped film often has several nearly tied forms, and which is lowest can change the vacuum's step by 1 eV, or as much as its whole size."], "members": [{"member": "2 N for O and 1 O vacancy", "note": "Its record lists doubts.", "r²SCAN+rVV10": -0.29, "r²SCAN": -0.29, "PBEsol": -0.27, "LDA": -0.28}, {"member": "1 Sr for Zr and 1 O vacancy", "note": "Its record lists doubts. With the dopants in the middle, the bonds of a face's layer change by 0.34 Å, though the film passes our mark, so the values that count from it include that rearrangement.", "r²SCAN+rVV10": -1.14, "r²SCAN": -1.14, "PBEsol": -1.08, "LDA": -1.08}, {"member": "1 Al for Zr and 1 interstitial H", "note": "Its record lists doubts.", "r²SCAN+rVV10": 0.29, "r²SCAN": 0.29, "PBEsol": 0.28, "LDA": 0.3}, {"member": "1 La for Zr and 1 interstitial H", "note": "Its record lists doubts.", "r²SCAN+rVV10": -0.52, "r²SCAN": -0.52, "PBEsol": -0.47, "LDA": -0.45}, {"member": "2 Al for Zr and 1 O vacancy", "note": "Its record lists doubts.", "r²SCAN+rVV10": 0.22, "r²SCAN": 0.22, "PBEsol": 0.25, "LDA": 0.27}, {"member": "2 Gd for Zr and 1 O vacancy", "note": "Its record lists doubts.", "r²SCAN+rVV10": -1.23, "r²SCAN": -1.23, "PBEsol": -1.15, "LDA": -1.16}, {"member": "2 La for Zr and 1 O vacancy", "note": "Its record lists doubts.", "r²SCAN+rVV10": -0.59, "r²SCAN": -0.59, "PBEsol": -0.57, "LDA": -0.55}, {"member": "2 Y for Zr and 1 O vacancy", "note": "Its record lists doubts.", "r²SCAN+rVV10": -1.2, "r²SCAN": -1.2, "PBEsol": -1.12, "LDA": -1.13}, {"member": "1 Ge for Zr", "r²SCAN+rVV10": 0.34, "r²SCAN": 0.34, "PBEsol": 0.32, "LDA": 0.34}, {"member": "1 Si for Zr", "r²SCAN+rVV10": 0.09, "r²SCAN": 0.09, "PBEsol": 0.07, "LDA": 0.07}, {"member": "1 Ti for Zr", "r²SCAN+rVV10": 0.24, "r²SCAN": 0.24, "PBEsol": 0.23, "LDA": 0.24}], "agreement": {"margin": 0.05, "all methods": {"on_each_member's_sign": {"agree": 11, "disagree": 0}, "on_each_pair's_order": {"agree": 49, "disagree": 0, "too_close_to_tell": 6}}, "r²SCAN against r²SCAN+rVV10": {"on_each_member's_sign": {"agree": 11, "disagree": 0}, "on_each_pair's_order": {"agree": 51, "disagree": 0, "too_close_to_tell": 4}, "mean_difference": 0.0, "mean_absolute_difference_as_percent_of_the_mean_size": 0.0, "mean_absolute_difference_in_changes_between_members_as_percent_of_their_mean_size": 0.0}, "PBEsol against r²SCAN+rVV10": {"on_each_member's_sign": {"agree": 11, "disagree": 0}, "on_each_pair's_order": {"agree": 49, "disagree": 0, "too_close_to_tell": 6}, "mean_difference": 0.0255, "mean_absolute_difference_as_percent_of_the_mean_size": 6.5, "mean_absolute_difference_in_changes_between_members_as_percent_of_their_mean_size": 6.1}, "LDA against r²SCAN+rVV10": {"on_each_member's_sign": {"agree": 11, "disagree": 0}, "on_each_pair's_order": {"agree": 49, "disagree": 0, "too_close_to_tell": 6}, "mean_difference": 0.0327, "mean_absolute_difference_as_percent_of_the_mean_size": 6.5, "mean_absolute_difference_in_changes_between_members_as_percent_of_their_mean_size": 5.4}}}, {"quantity": "the solution energy in the middle, against the dopants' and the host's own compounds, in eV for each atom of the first-named dopant", "methods_and_checks": ["Single points, in VASP unless another code is named, on r²SCAN+rVV10 structures that the learned potential PET-MAD searched, at 0 K with static nuclei. One-shot HSE06 is HSE06's energy and levels on r²SCAN+rVV10's orbitals, without self-consistency. Each member is in the lowest form that was found to keep its phase and its dopants' depth, and their sites in those needn't be alike. r²SCAN+rVV10's segregation energies, against 4 estimated from annealed surfaces (Y in ZrO2 and Al2O3, Ca in MgO and Mg in Al2O3): 143% off on average (our mark is 50%), and 3 are too large in size; 4 of 4 have the right sign. This missed our marks. Their trends across dopants, and the solution energies, are unchecked. A search with twice the effort, from another seed, found a lower form, by over 0.05 eV a cell, in 3 of 35 of the dopants' depths that keep their phase. The largest gain was 1.05 eV a cell, or 70% of their mean solution energy."], "members": [{"member": "1 Sr for Zr and 1 O vacancy", "note": "Its record lists doubts. With the dopants in the middle, the bonds of a face's layer change by 0.34 Å, though the film passes our mark, so the values that count from it include that rearrangement.", "r²SCAN+rVV10": 0.575, "r²SCAN": 0.487, "PBEsol": 0.299, "LDA": 0.264, "one-shot HSE06": 0.303}, {"member": "2 Al for Zr and 1 O vacancy", "note": "Its record lists doubts.", "r²SCAN+rVV10": 1.281, "r²SCAN": 1.214, "PBEsol": 1.079, "LDA": 1.179, "one-shot HSE06": 1.138}, {"member": "2 Gd for Zr and 1 O vacancy", "note": "Its record lists doubts.", "r²SCAN+rVV10": -0.074, "r²SCAN": -0.052, "PBEsol": -0.173, "LDA": -0.29, "one-shot HSE06": -0.113}, {"member": "2 La for Zr and 1 O vacancy", "note": "Its record lists doubts.", "r²SCAN+rVV10": 0.17, "r²SCAN": 0.11, "PBEsol": -0.003, "LDA": 0.014, "one-shot HSE06": -0.019}, {"member": "2 Y for Zr and 1 O vacancy", "note": "Its record lists doubts.", "r²SCAN+rVV10": -0.006, "r²SCAN": 0.006, "PBEsol": -0.095, "LDA": -0.194, "one-shot HSE06": -0.056}, {"member": "1 Ge for Zr", "r²SCAN+rVV10": 0.411, "r²SCAN": 0.379, "PBEsol": 0.277, "LDA": 0.357, "one-shot HSE06": 0.351}, {"member": "1 Si for Zr", "r²SCAN+rVV10": 1.024, "r²SCAN": 1.144, "PBEsol": 0.933, "LDA": 0.789, "one-shot HSE06": 1.274}, {"member": "1 Ti for Zr", "r²SCAN+rVV10": 0.32, "r²SCAN": 0.31, "PBEsol": 0.278, "LDA": 0.315, "one-shot HSE06": 0.336}], "agreement": {"margin": 0.03, "all methods": {"on_each_member's_sign": {"agree": 6, "disagree": 0, "too_close_to_tell": 2}, "on_each_pair's_order": {"agree": 24, "disagree": 3, "too_close_to_tell": 1}}, "r²SCAN against r²SCAN+rVV10": {"on_each_member's_sign": {"agree": 7, "disagree": 0, "too_close_to_tell": 1}, "on_each_pair's_order": {"agree": 28, "disagree": 0}, "mean_difference": -0.0129, "mean_absolute_difference_as_percent_of_the_mean_size": 10.6, "mean_absolute_difference_in_changes_between_members_as_percent_of_their_mean_size": 13.4}, "PBEsol against r²SCAN+rVV10": {"on_each_member's_sign": {"agree": 6, "disagree": 0, "too_close_to_tell": 2}, "on_each_pair's_order": {"agree": 25, "disagree": 0, "too_close_to_tell": 3}, "mean_difference": -0.138, "mean_absolute_difference_as_percent_of_the_mean_size": 28.6, "mean_absolute_difference_in_changes_between_members_as_percent_of_their_mean_size": 15.6}, "LDA against r²SCAN+rVV10": {"on_each_member's_sign": {"agree": 6, "disagree": 0, "too_close_to_tell": 2}, "on_each_pair's_order": {"agree": 26, "disagree": 2}, "mean_difference": -0.158, "mean_absolute_difference_as_percent_of_the_mean_size": 32.8, "mean_absolute_difference_in_changes_between_members_as_percent_of_their_mean_size": 21.5}, "one-shot HSE06 against r²SCAN+rVV10": {"on_each_member's_sign": {"agree": 6, "disagree": 0, "too_close_to_tell": 2}, "on_each_pair's_order": {"agree": 24, "disagree": 3, "too_close_to_tell": 1}, "mean_difference": -0.0609, "mean_absolute_difference_as_percent_of_the_mean_size": 26.4, "mean_absolute_difference_in_changes_between_members_as_percent_of_their_mean_size": 31.4}}}, {"quantity": "the solution energy in the top layer, against the dopants' and the host's own compounds, in eV for each atom of the first-named dopant", "methods_and_checks": ["Single points, in VASP unless another code is named, on r²SCAN+rVV10 structures that the learned potential PET-MAD searched, at 0 K with static nuclei. One-shot HSE06 is HSE06's energy and levels on r²SCAN+rVV10's orbitals, without self-consistency. Each member is in the lowest form that was found to keep its phase and its dopants' depth, and their sites in those needn't be alike. r²SCAN+rVV10's segregation energies, against 4 estimated from annealed surfaces (Y in ZrO2 and Al2O3, Ca in MgO and Mg in Al2O3): 143% off on average (our mark is 50%), and 3 are too large in size; 4 of 4 have the right sign. This missed our marks. Their trends across dopants, and the solution energies, are unchecked. A search with twice the effort, from another seed, found a lower form, by over 0.05 eV a cell, in 3 of 35 of the dopants' depths that keep their phase. The largest gain was 1.05 eV a cell, or 70% of their mean solution energy."], "members": [{"member": "1 Sr for Zr and 1 O vacancy", "note": "Its record lists doubts. With the dopants in the middle, the bonds of a face's layer change by 0.34 Å, though the film passes our mark, so the values that count from it include that rearrangement.", "r²SCAN+rVV10": -1.42, "r²SCAN": -1.372, "PBEsol": -1.45, "LDA": -1.675, "one-shot HSE06": -1.443}, {"member": "2 Al for Zr and 1 O vacancy", "note": "Its record lists doubts.", "r²SCAN+rVV10": 0.285, "r²SCAN": 0.272, "PBEsol": 0.158, "LDA": 0.112, "one-shot HSE06": 0.195}, {"member": "2 Gd for Zr and 1 O vacancy", "note": "Its record lists doubts.", "r²SCAN+rVV10": -0.719, "r²SCAN": -0.66, "PBEsol": -0.712, "LDA": -0.867, "one-shot HSE06": -0.683}, {"member": "2 La for Zr and 1 O vacancy", "note": "Its record lists doubts.", "r²SCAN+rVV10": -0.579, "r²SCAN": -0.553, "PBEsol": -0.703, "LDA": -0.872, "one-shot HSE06": -0.702}, {"member": "2 Y for Zr and 1 O vacancy", "note": "Its record lists doubts.", "r²SCAN+rVV10": -0.667, "r²SCAN": -0.609, "PBEsol": -0.65, "LDA": -0.795, "one-shot HSE06": -0.631}, {"member": "1 Ge for Zr", "r²SCAN+rVV10": -0.069, "r²SCAN": -0.087, "PBEsol": -0.239, "LDA": -0.232, "one-shot HSE06": -0.107}, {"member": "1 Si for Zr", "r²SCAN+rVV10": 0.348, "r²SCAN": 0.507, "PBEsol": 0.18, "LDA": -0.152, "one-shot HSE06": 0.53}, {"member": "1 Ti for Zr", "r²SCAN+rVV10": -0.138, "r²SCAN": -0.14, "PBEsol": -0.223, "LDA": -0.24, "one-shot HSE06": -0.171}], "agreement": {"margin": 0.03, "all methods": {"on_each_member's_sign": {"agree": 7, "disagree": 1}, "on_each_pair's_order": {"agree": 24, "disagree": 2, "too_close_to_tell": 2}}, "r²SCAN against r²SCAN+rVV10": {"on_each_member's_sign": {"agree": 8, "disagree": 0}, "on_each_pair's_order": {"agree": 28, "disagree": 0}, "mean_difference": 0.0396, "mean_absolute_difference_as_percent_of_the_mean_size": 9.1, "mean_absolute_difference_in_changes_between_members_as_percent_of_their_mean_size": 9.2}, "PBEsol against r²SCAN+rVV10": {"on_each_member's_sign": {"agree": 8, "disagree": 0}, "on_each_pair's_order": {"agree": 24, "disagree": 1, "too_close_to_tell": 3}, "mean_difference": -0.085, "mean_absolute_difference_as_percent_of_the_mean_size": 17.2, "mean_absolute_difference_in_changes_between_members_as_percent_of_their_mean_size": 12.8}, "LDA against r²SCAN+rVV10": {"on_each_member's_sign": {"agree": 7, "disagree": 1}, "on_each_pair's_order": {"agree": 24, "disagree": 2, "too_close_to_tell": 2}, "mean_difference": -0.22, "mean_absolute_difference_as_percent_of_the_mean_size": 41.7, "mean_absolute_difference_in_changes_between_members_as_percent_of_their_mean_size": 20.1}, "one-shot HSE06 against r²SCAN+rVV10": {"on_each_member's_sign": {"agree": 8, "disagree": 0}, "on_each_pair's_order": {"agree": 26, "disagree": 1, "too_close_to_tell": 1}, "mean_difference": -0.00663, "mean_absolute_difference_as_percent_of_the_mean_size": 13.3, "mean_absolute_difference_in_changes_between_members_as_percent_of_their_mean_size": 15.3}}}, {"quantity": "the solution energy in the middle, against the dopants' and the host's own compounds and free H2O at 0 K, in eV for each atom of the first-named dopant", "methods_and_checks": ["Single points, in VASP unless another code is named, on r²SCAN+rVV10 structures that the learned potential PET-MAD searched, at 0 K with static nuclei. One-shot HSE06 is HSE06's energy and levels on r²SCAN+rVV10's orbitals, without self-consistency. Each member is in the lowest form that was found to keep its phase and its dopants' depth, and their sites in those needn't be alike. r²SCAN+rVV10's segregation energies, against 4 estimated from annealed surfaces (Y in ZrO2 and Al2O3, Ca in MgO and Mg in Al2O3): 143% off on average (our mark is 50%), and 3 are too large in size; 4 of 4 have the right sign. This missed our marks. Their trends across dopants, and the solution energies, are unchecked. A search with twice the effort, from another seed, found a lower form, by over 0.05 eV a cell, in 3 of 35 of the dopants' depths that keep their phase. The largest gain was 1.05 eV a cell, or 70% of their mean solution energy."], "members": [{"member": "1 Al for Zr and 1 interstitial H", "note": "Its record lists doubts.", "r²SCAN+rVV10": 1.177, "r²SCAN": 1.124, "PBEsol": 1.088, "LDA": 1.139, "one-shot HSE06": 1.194}, {"member": "1 La for Zr and 1 interstitial H", "note": "Its record lists doubts.", "r²SCAN+rVV10": 0.137, "r²SCAN": 0.082, "PBEsol": 0.078, "LDA": 0.109, "one-shot HSE06": 0.106}], "agreement": {"margin": 0.03, "all methods": {"on_each_member's_sign": {"agree": 2, "disagree": 0}, "on_each_pair's_order": {"agree": 1, "disagree": 0}}, "r²SCAN against r²SCAN+rVV10": {"on_each_member's_sign": {"agree": 2, "disagree": 0}, "on_each_pair's_order": {"agree": 1, "disagree": 0}, "mean_difference": -0.054, "mean_absolute_difference_as_percent_of_the_mean_size": 8.2, "mean_absolute_difference_in_changes_between_members_as_percent_of_their_mean_size": 0.2}, "PBEsol against r²SCAN+rVV10": {"on_each_member's_sign": {"agree": 2, "disagree": 0}, "on_each_pair's_order": {"agree": 1, "disagree": 0}, "mean_difference": -0.074, "mean_absolute_difference_as_percent_of_the_mean_size": 11.3, "mean_absolute_difference_in_changes_between_members_as_percent_of_their_mean_size": 2.9}, "LDA against r²SCAN+rVV10": {"on_each_member's_sign": {"agree": 2, "disagree": 0}, "on_each_pair's_order": {"agree": 1, "disagree": 0}, "mean_difference": -0.033, "mean_absolute_difference_as_percent_of_the_mean_size": 5.0, "mean_absolute_difference_in_changes_between_members_as_percent_of_their_mean_size": 1.0}, "one-shot HSE06 against r²SCAN+rVV10": {"on_each_member's_sign": {"agree": 2, "disagree": 0}, "on_each_pair's_order": {"agree": 1, "disagree": 0}, "mean_difference": -0.007, "mean_absolute_difference_as_percent_of_the_mean_size": 3.7, "mean_absolute_difference_in_changes_between_members_as_percent_of_their_mean_size": 4.6}}}, {"quantity": "the solution energy in the top layer, against the dopants' and the host's own compounds and free H2O at 0 K, in eV for each atom of the first-named dopant", "methods_and_checks": ["Single points, in VASP unless another code is named, on r²SCAN+rVV10 structures that the learned potential PET-MAD searched, at 0 K with static nuclei. One-shot HSE06 is HSE06's energy and levels on r²SCAN+rVV10's orbitals, without self-consistency. Each member is in the lowest form that was found to keep its phase and its dopants' depth, and their sites in those needn't be alike. r²SCAN+rVV10's segregation energies, against 4 estimated from annealed surfaces (Y in ZrO2 and Al2O3, Ca in MgO and Mg in Al2O3): 143% off on average (our mark is 50%), and 3 are too large in size; 4 of 4 have the right sign. This missed our marks. Their trends across dopants, and the solution energies, are unchecked. A search with twice the effort, from another seed, found a lower form, by over 0.05 eV a cell, in 3 of 35 of the dopants' depths that keep their phase. The largest gain was 1.05 eV a cell, or 70% of their mean solution energy."], "members": [{"member": "1 Al for Zr and 1 interstitial H", "note": "Its record lists doubts.", "r²SCAN+rVV10": -0.39, "r²SCAN": -0.303, "PBEsol": -0.593, "LDA": -0.943, "one-shot HSE06": -0.291}, {"member": "1 La for Zr and 1 interstitial H", "note": "Its record lists doubts.", "r²SCAN+rVV10": -1.636, "r²SCAN": -1.514, "PBEsol": -1.691, "LDA": -2.111, "one-shot HSE06": -1.568}], "agreement": {"margin": 0.03, "all methods": {"on_each_member's_sign": {"agree": 2, "disagree": 0}, "on_each_pair's_order": {"agree": 1, "disagree": 0}}, "r²SCAN against r²SCAN+rVV10": {"on_each_member's_sign": {"agree": 2, "disagree": 0}, "on_each_pair's_order": {"agree": 1, "disagree": 0}, "mean_difference": 0.104, "mean_absolute_difference_as_percent_of_the_mean_size": 10.3, "mean_absolute_difference_in_changes_between_members_as_percent_of_their_mean_size": 2.8}, "PBEsol against r²SCAN+rVV10": {"on_each_member's_sign": {"agree": 2, "disagree": 0}, "on_each_pair's_order": {"agree": 1, "disagree": 0}, "mean_difference": -0.129, "mean_absolute_difference_as_percent_of_the_mean_size": 12.7, "mean_absolute_difference_in_changes_between_members_as_percent_of_their_mean_size": 11.9}, "LDA against r²SCAN+rVV10": {"on_each_member's_sign": {"agree": 2, "disagree": 0}, "on_each_pair's_order": {"agree": 1, "disagree": 0}, "mean_difference": -0.514, "mean_absolute_difference_as_percent_of_the_mean_size": 50.7, "mean_absolute_difference_in_changes_between_members_as_percent_of_their_mean_size": 6.3}, "one-shot HSE06 against r²SCAN+rVV10": {"on_each_member's_sign": {"agree": 2, "disagree": 0}, "on_each_pair's_order": {"agree": 1, "disagree": 0}, "mean_difference": 0.0835, "mean_absolute_difference_as_percent_of_the_mean_size": 8.2, "mean_absolute_difference_in_changes_between_members_as_percent_of_their_mean_size": 2.5}}}]}